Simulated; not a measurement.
{"formula": "Ba3Al2Si2", "space_group": "Immm", "property": "shifts of the vibrations at Γ with pressure", "method": {"name": "harmonic modes at Γ, from force constants by perturbation theory in r²SCAN, in cells with 2% less and more volume, with the shape and atoms relaxed", "program": "The DFT code, with our own scripts for the modes and their slopes", "known_error": "In our only test on a metal, Sb, the slope was nearly twice the measured one, while in 14 insulators without moments, half of 62 measured slopes, all under 10 cm⁻¹ per GPa, were met within 0.4."}, "notes": ["A Grüneisen parameter is −d ln ν/d ln V, and a slope is that times the frequency over the bulk modulus, both at zero pressure and 0 K.", "In our tests, two codes' Grüneisen parameters differed by up to 0.15 for lines above 170 cm⁻¹, and mostly by up to 0.4 for those from 90 to 150, and none under 90 was compared. For a line near 90 cm⁻¹ that pressure softens fast, they were −5.9 and −4.4.", "In our tests on 20 non-magnetic metals in r²SCAN, 1.5 times the k-points along each axis changed the highest line's Grüneisen parameter by 3% or less in 18, and by 10 and 14% in the other two.", "The k-points can move a metal's low modes far: in our tests a denser mesh raised one by half in one metal, and made a large imaginary one real in another."], "caution": "Some of these results are doubtful; see the notes after them.", "values": {"highest_mode_slope_cm-1_per_GPa": 9.3, "highest_mode_gruneisen_parameter": 0.94, "least_gruneisen_parameter_of_modes_from_50_cm-1": 0.3, "modes": [{"frequency_cm-1": 54, "symmetry": "B2g", "allowed_in": "Raman", "gruneisen_parameter": 0.3, "slope_cm-1_per_GPa": 0.4, "kinetic_energy_and_motion": "Ba 95%"}, {"frequency_cm-1": 66, "symmetry": "B3u", "allowed_in": "infrared", "gruneisen_parameter": 1.0, "slope_cm-1_per_GPa": 1.7, "kinetic_energy_and_motion": "Ba 91%"}, {"frequency_cm-1": 66, "symmetry": "B3g", "allowed_in": "Raman", "gruneisen_parameter": 0.3, "slope_cm-1_per_GPa": 0.6, "kinetic_energy_and_motion": "Ba 81%"}, {"frequency_cm-1": 75, "symmetry": "B2u", "allowed_in": "infrared", "gruneisen_parameter": 1.6, "slope_cm-1_per_GPa": 3.2, "kinetic_energy_and_motion": "Ba 98%"}, {"frequency_cm-1": 81, "symmetry": "B1u", "allowed_in": "infrared", "gruneisen_parameter": 1.1, "slope_cm-1_per_GPa": 2.5, "kinetic_energy_and_motion": "Ba 100%"}, {"frequency_cm-1": 83, "symmetry": "Ag", "allowed_in": "Raman", "gruneisen_parameter": 1.4, "slope_cm-1_per_GPa": 3.2, "kinetic_energy_and_motion": "Ba 99%"}, {"frequency_cm-1": 133, "symmetry": "B3g", "allowed_in": "Raman", "gruneisen_parameter": 1.8, "slope_cm-1_per_GPa": 6.6, "kinetic_energy_and_motion": "Si 84%"}, {"frequency_cm-1": 134, "symmetry": "B1u", "allowed_in": "infrared", "gruneisen_parameter": 2.1, "slope_cm-1_per_GPa": 7.6, "kinetic_energy_and_motion": "Si 43%, Al 36%, Ba 21%"}, {"frequency_cm-1": 139, "symmetry": "B3u", "allowed_in": "infrared", "gruneisen_parameter": 1.2, "slope_cm-1_per_GPa": 4.6, "kinetic_energy_and_motion": "Si 37%, Al 33%, Ba 30%"}, {"frequency_cm-1": 139, "symmetry": "B2u", "allowed_in": "infrared", "gruneisen_parameter": 1.8, "slope_cm-1_per_GPa": 6.7, "kinetic_energy_and_motion": "Si 79%, Ba 17%"}, {"frequency_cm-1": 147, "symmetry": "B2g", "allowed_in": "Raman", "gruneisen_parameter": 0.8, "slope_cm-1_per_GPa": 3.3, "kinetic_energy_and_motion": "Si 50%, Al 45%"}, {"frequency_cm-1": 171, "symmetry": "B3g", "allowed_in": "Raman", "gruneisen_parameter": 0.86, "slope_cm-1_per_GPa": 4.0, "kinetic_energy_and_motion": "Al 94%"}, {"frequency_cm-1": 189, "symmetry": "B2u", "allowed_in": "infrared", "gruneisen_parameter": 0.81, "slope_cm-1_per_GPa": 4.1, "kinetic_energy_and_motion": "Al 84%"}, {"frequency_cm-1": 209, "symmetry": "Ag", "allowed_in": "Raman", "gruneisen_parameter": 1.35, "slope_cm-1_per_GPa": 7.6, "kinetic_energy_and_motion": "Si 86%"}, {"frequency_cm-1": 291, "symmetry": "B1u", "allowed_in": "infrared", "gruneisen_parameter": 0.83, "slope_cm-1_per_GPa": 6.5, "kinetic_energy_and_motion": "Al 54%, Si 46%; stretches Al–Si"}, {"frequency_cm-1": 337, "symmetry": "B3u", "allowed_in": "infrared", "gruneisen_parameter": 1.36, "slope_cm-1_per_GPa": 12.3, "kinetic_energy_and_motion": "Al 51%, Si 49%; stretches Al–Si"}, {"frequency_cm-1": 339, "symmetry": "B2g", "allowed_in": "Raman", "gruneisen_parameter": 1.26, "slope_cm-1_per_GPa": 11.5, "kinetic_energy_and_motion": "Al 54%, Si 46%; stretches Al–Si"}, {"frequency_cm-1": 369, "symmetry": "Ag", "allowed_in": "Raman", "gruneisen_parameter": 0.94, "slope_cm-1_per_GPa": 9.3, "kinetic_energy_and_motion": "Al 87%"}], "bulk_modulus_GPa": 37, "percent_change_of_axes_for_1_percent_of_volume": {"a": 0.27, "b": 0.36, "c": 0.37}}, "structure": {"cell": {"a": 4.309, "b": 5.149, "c": 19.971}, "sites": [["Ba", "2a", 0, 0, 0], ["Ba", "4j", 0.5, 0, 0.1846], ["Al", "4i", 0, 0, 0.4348], ["Si", "4j", 0.5, 0, 0.3667]], "relaxed_in": "r²SCAN", "starting_structure": "a measured one from the Crystallography Open Database"}, "ground_state": {"method": "r²SCAN", "program": "dft", "energy_above_hull_meV_per_atom": 0, "magnetic_order": "none"}, "notes_on_the_results": {"notes": ["If it's really a metal, free electrons largely hide the infrared lines.", "A separate calculation of its harmonic spectrum, by frozen waves, found no imaginary mode at its own wavevectors.", "The remaining notes are on the crystal's structure and ground state.", "Its volume ends 6% larger than in the measured structure from which it began, which is beyond the usual error."]}, "run_times": {"this_property": ["r²SCAN relaxation in a fixed cell, 8 runs (7 atoms, 480 k-points): from 6 s (3 steps) to 12 s (4 steps) on 16 vCPUs (AMD EPYC), summing to 70 s.", "r²SCAN DFPT Γ-point phonons with their ground state, 3 runs (7 atoms, 480 k-points): 6.8 to 9.0 min each on 16 vCPUs, summing to 23 min.", "Together these used 6.3 vCPU-hours."]}}